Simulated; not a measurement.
{"formula": "BaHfSi3O9", "space_group": "P-6c2", "property": "point defect", "of": {"defect": "Er on Ba's site"}, "method": {"name": "r²SCAN supercell at one k-point, searched from several starting structures in PBEsol, corrected for its size, and set against HSE06's band edges, with the 4f electrons of Er held in the core, as many as Er³⁺ has", "program": "VASP 6.6.1, with our DFT code for the band edges and the permittivity, and pydefect 0.10.1 for the correction", "known_error": "This sort of defect wasn't checked systematically, but donors' levels deeper than 0.1 eV were 0.4 eV from measured ones on average, and anion vacancies' 0.6 eV; any level at which the 4f shell of Er gains or loses an electron is missing, and so is any charge that needs one; formation energies were 0.5 eV off for Schottky and Frenkel pairs, nearly all in halides, and a like calculation of neutral oxygen vacancies was 0.8 eV off."}, "notes": ["Charges from +1 to −1 were calculated, in a supercell of 84 atoms whose images lie 10.0 Å apart. There, at one mean-value k-point, away from Γ, VASP relaxed ten defect structures with PBEsol, and then, with r²SCAN, the best at each charge that the defect held. A relaxation stops, often at its first step in the second functional, once it is predicted to gain under 4 meV more in the first or 8 meV in the second, and that gain is counted. One that runs out of steps may have up to 50 meV left. The size correction (after Kumagai and Oba) uses a static permittivity of 8.5 to 8.9 by axis.", "The 4f electrons of Er are held in the core, so any band edge, level or trapping that they would bring is left out.", "The remaining notes are on the crystal's structure and ground state.", "The gap in r²SCAN is typically 20 to 30% too narrow, by our tests."], "caution": "Some of these results are doubtful; see the notes after them.", "structure": {"cell": {"a": 6.772, "c": 10.021}, "sites": [["Ba", "2a", 0, 0, 0], ["Hf", "2c", "1/3", "2/3", 0], ["Si", "6k", 0.4443, 0.0529, 0.25], ["O", "6k", 0.4202, 0.2827, 0.25], ["O", "12l", 0.0869, 0.4081, 0.1165]], "relaxed_in": "r²SCAN", "starting_structure": "a calculated one from the Materials Project"}, "values": {"host_band_gap_eV": 6.48, "stable_charges": [1, 0, -1], "transition_levels": [{"charges": "+1/0", "above_valence_band_eV": 5.27, "below_conduction_band_eV": 1.2}, {"charges": "0/-1", "above_valence_band_eV": 6.47, "below_conduction_band_eV": 0.01}], "formation_energy_with_fermi_level_at_valence_band_top_eV": {"+1": -1.98, "0": 3.29, "-1": 9.76}, "formation_energy_with_fermi_level_in_mid_gap_eV": 1.26, "growth_for_these_energies": {"favours_the_defect": "most", "chemical_potentials_from_elements_at_0_K_eV": {"Er": -3.64, "Ba": -3.02}, "in_equilibrium_with": ["elemental Si", "solid HfSiO₄ from the Materials Project", "solid SiO₂ from the Materials Project", "solid Er₂Si₂O₇ from the Materials Project"]}, "unpaired_electrons_outside_4f_shells": {"+1": 0, "0": 1, "-1": 0}, "capture_of_a_carrier": {"charge_before": 0, "captures": "hole", "zero_phonon_line_eV": 5.27, "relaxation_energy_eV": 0.9, "mean_phonon_energy_meV": 69, "huang_rhys_factor": 13.1, "classical_barrier_to_nonradiative_capture_eV": 5.28, "emission_peak_if_radiative_eV": 4.37, "emission_width_at_300_K_eV": 0.63}}, "ground_state": {"method": "r²SCAN", "program": "our DFT code", "energy_above_hull_meV_per_atom": 0, "magnetic_order": "none"}, "notes_on_the_results": {"notes": ["Aligned by the mean electrostatic potential, HSE06's valence-band top lies 0.81 eV below r²SCAN's, and its conduction-band bottom 0.36 eV above r²SCAN's, whose gap is 5.31 eV with the supercell's settings. These values leave out spin–orbit coupling, which hardly changes the ground state's gap. Unless it is said below, a deep level stays put while those edges move, so its depth changes by that edge's shift.", "At a charge of +1, it has 6 O at 2.43 Å, where Ba had 6 O at 2.78 Å. At a charge of 0, with one unpaired electron and 81% of the atoms' spin on one Er, it has 6 O at 2.53 Å, where Ba had 6 O at 2.78 Å. At a charge of −1, it has 3 O at 2.34 Å, where Ba had 6 O at 2.78 Å (of which 3 O are now 3.00 Å away), and lies 0.6 Å off the site.", "At a charge of 0 the defect can capture a hole from the valence-band top, which frees 5.27 eV. The atoms then move, by 2.1 amu^½ Å in mass-weighted distance, and give 0.90 eV to phonons, so the emission peaks at 4.37 eV. Of that relaxation, 0.42 eV is the correction for the cell's size, mostly for the ions' polarisation beyond it. The motion and its forces are only those within the cell. By the forces that set off that motion, the phonons' mean energy is 69 meV, and so the Huang–Rhys factor is 13. That makes the band 0.59 eV wide at half its height in the cold, and 0.63 eV at 300 K. The two states' parabolas cross 5.3 eV up, which is the classical barrier to capture without light. Any error in HSE06's gap passes into these energies. Stiff modes rule the phonons' mean energy, so the Huang–Rhys factor is a lower bound. This isn't the light of a transition within Er's own d or f shells, which wasn't calculated. The hole is taken from its band's edge, though by this method it first traps itself in this crystal, by 0.79 eV, which would lower the zero-phonon line by as much. In our tests in GaN, this method's emission peaks were 0.15 to 0.9 eV too low.", "O₂ is taken as no richer than at 1000 K and 1 bar, and all else is at 0 K. With the Fermi level less than 1.98 eV above the valence-band top its energy is below zero, so it would form until it had pushed the Fermi level back.", "The level (0/−1) lies inside r²SCAN's own conduction band, and would leave the gap if it moved with that edge to HSE06's. The level (0/−1) lies so near the conduction-band bottom that the charge −1 may not be stable. By this method, the last electron at a charge of −1 is bound hardly more deeply, if at all, than one that traps itself in the perfect crystal, which gains 0.24 eV with its self-interaction avoided. So it may belong or pass to the host, and that charge may not be stable. Only the nearest neighbours are listed, so longer bonds may be left out. HSE06 often makes so wide a gap too narrow, by a few tenths of an eV or, in the widest, by over 2 eV, so levels may lie further from one edge or both than is given, and one just inside the true gap may be missed. The edges' error also passes into the formation energies of charged states, and of those with a shallow or localised carrier."]}, "run_times": {"this_property": ["Our DFT code, r²SCAN single point (28 atoms, 48 k-points): 12 s on 4 vCPUs (AMD EPYC 9R45).", "Our DFT code, HSE06 single point with band energies (28 atoms, 18 k-points, bands at 1 k-point): 69 s on 16 vCPUs (AMD EPYC).", "Our DFT code, r²SCAN single point with band energies (28 atoms, 75 k-points, bands at 4 k-points): 25 s on 4 vCPUs (AMD EPYC).", "Our DFT code, r²SCAN DFPT Γ-point phonons, permittivity and Born charges with their ground state (28 atoms, 48 k-points, further k-points of its own for the field's response): 93 s on 16 vCPUs (AMD EPYC).", "pydefect, finite-size charge corrections, 11 runs: 2 to 3 s each on 4 vCPUs (AMD EPYC), summing to 23 s.", "Its runs, timed or not, include those on the perfect crystal, and any on an element, but not those behind its hull of competing phases."]}}